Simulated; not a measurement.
{"formula": "ZnSiO3", "space_group": "Ibam", "property": "Seebeck coefficient against doping and temperature", "of": {"carriers": "electrons"}, "method": {"name": "Boltzmann equation at a constant relaxation time, on HSE06's bands with spin–orbit coupling, as our own script fitted them to its levels and r²SCAN's", "program": "The DFT code and BoltzTraP2 26.3.1", "known_error": "In our only tests with gaps over 1 eV in r²SCAN, on three oxides and TiCoSb, whose gaps reach 2.2 eV, it fell short of all 14 measured coefficients, typically by a third."}, "notes": ["BoltzTraP2 interpolated the bands from 145 k-points that symmetry leaves distinct, and misses further points near the edges by about 3 meV.", "Each mass is that of one parabolic band with as many electrons and the same conductivity or Seebeck coefficient.", "The values without an axis are for grains of all orientations side by side.", "While one sign of carrier conducts, the coefficient depends on how the relaxation time changes with energy, and not on its length. The second set of values has scattering in proportion to the density of states, which in doped crystals missed measurements by more, nearly always falling short, and sometimes had the wrong sign.", "The highest power factor is sought among the dopings of 10¹⁷ to 10²¹ per cm³ that give the coefficient the carriers' own sign, and leave the Fermi level within 0.5 eV of the gap.", "Doping only moves the Fermi level in the static crystal's bands, which is crude at 10²¹ per cm³. Phonon drag and polarons are left out, and whether the crystal can be so doped or so heated isn't calculated.", "The remaining notes are on the crystal's structure and ground state.", "The gap in r²SCAN is typically 20 to 30% too narrow, by our tests."], "caution": "Some of these results are doubtful; see the notes after them.", "values": {"net_doping_per_cm3": [1e+18, 1e+19, 1e+20, 1e+21], "seebeck_coefficient_microvolt_per_K": {"300 K": [-389, -200, -62, null], "600 K": [-479, -284, -114, null], "900 K": [-533, -336, -154, null]}, "seebeck_coefficient_with_scattering_by_density_of_states_microvolt_per_K": {"300 K": [-341, -158, -40, null], "600 K": [-431, -238, -79, null], "900 K": [-483, -288, -113, null]}, "seebeck_coefficient_by_axis_microvolt_per_K": {"a": {"300 K": [-389, -200, -62, null], "600 K": [-479, -284, -114, null], "900 K": [-533, -336, -154, null]}, "b": {"300 K": [-389, -200, -62, null], "600 K": [-479, -284, -114, null], "900 K": [-532, -336, -154, null]}, "c": {"300 K": [-390, -200, -62, null], "600 K": [-480, -284, -114, null], "900 K": [-533, -336, -155, null]}}, "conductivity_over_relaxation_time_1e18_per_ohm_m_s": {"300 K": [0.062, 0.62, 6.0, null], "600 K": [0.061, 0.61, 5.9, null], "900 K": [0.06, 0.59, 5.8, null]}, "conductivity_over_relaxation_time_by_axis_1e18_per_ohm_m_s": {"a": {"300 K": [0.062, 0.62, 5.9, null], "600 K": [0.06, 0.6, 5.8, null], "900 K": [0.059, 0.59, 5.7, null]}, "b": {"300 K": [0.06, 0.6, 5.7, null], "600 K": [0.058, 0.58, 5.6, null], "900 K": [0.057, 0.57, 5.5, null]}, "c": {"300 K": [0.066, 0.65, 6.3, null], "600 K": [0.064, 0.64, 6.2, null], "900 K": [0.063, 0.63, 6.1, null]}}, "fermi_level_above_the_conduction_band_bottom_eV": {"300 K": [-0.05, 0.02, 0.17, null], "600 K": [-0.16, -0.03, 0.16, null], "900 K": [-0.29, -0.1, 0.13, null]}, "conductivity_mass_in_electron_masses": {"300 K": [0.45, 0.45, 0.47, null], "600 K": [0.46, 0.46, 0.48, null], "900 K": [0.47, 0.47, 0.49, null]}, "seebeck_mass_in_electron_masses": {"300 K": [0.44, 0.45, 0.45, null], "600 K": [0.45, 0.45, 0.45, null], "900 K": [0.45, 0.45, 0.46, null]}, "highest_power_factor_over_relaxation_time_1e10_W_per_m_K2_s": {"300 K": 2.8, "600 K": 7.7, "900 K": 14}, "doping_at_that_power_factor_per_cm3": {"300 K": 3e+19, "600 K": 7e+19, "900 K": 1e+20}, "seebeck_coefficient_at_that_power_factor_microvolt_per_K": {"300 K": -129, "600 K": -133, "900 K": -134}, "gap_of_these_bands_eV": 5.7}, "structure": {"cell": {"a": 9.385, "b": 9.625, "c": 5.469}, "sites": [["Zn", "8g", 0, 0.1886, 0.25], ["Si", "8j", 0.2084, 0.4179, 0], ["O", "8f", 0.3347, 0, 0.25], ["O", "8j", 0.12, 0.8963, 0], ["O", "8j", 0.1189, 0.274, 0]], "relaxed_in": "r²SCAN", "starting_structure": "a calculated one from the Alexandria database"}, "ground_state": {"method": "r²SCAN", "program": "dft", "energy_above_hull_meV_per_atom": 39, "magnetic_order": "none"}, "notes_on_the_results": {"notes": ["The bands are r²SCAN's, corrected by a fit to HSE06's own levels at 50 k-points. Near the edges the fit misses a point that is left out of it by about 8 meV, on average.", "The bands have a gap of 5.70 eV, against a gap of 4.34 eV in r²SCAN with spin–orbit coupling.", "Within 0.3 eV of their bottom, the conduction bands have minima at Γ (one valley). Near the valence band's top the fit misses one of HSE06's own levels by 36 meV.", "A null Seebeck coefficient at one doping is where the Fermi level would lie over 0.5 eV beyond the gap, which wasn't calculated.", "The remaining notes are on the crystal's structure and ground state.", "The crystal's relaxation moved far from the starting structure.", "Another structure of this formula, a measured one (COD 2106565) in space group C2/c, lies 11 meV per atom below the crystal."]}, "run_times": {"this_property": ["r²SCAN+SOC single point with band energies, 5 runs (20 atoms, 45 k-points): from 11 s (bands at 31 k-points) to 37 s (bands at 71 k-points) on 16 vCPUs, summing to 1.8 min.", "Gaussian-process model of a hybrid's correction to the bands, 4 runs: 1 to 2 s each on 4 vCPUs (Intel Xeon), summing to 7 s.", "HSE06+SOC single point with band energies, 4 runs (20 atoms, 3×3×3 k-mesh, light settings): from 60 s (bands at 12 k-points) to 3.1 min (bands at 9 k-points) on 16 vCPUs, summing to 7.5 min.", "BoltzTraP2, band interpolation and Boltzmann transport (20 atoms, 13 bands, 145 irreducible k-points): 4 s on 4 vCPUs (Intel Xeon).", "BoltzTraP2, band interpolation and search for valleys (20 atoms, 13 bands, 145 irreducible k-points): 3 s on 4 vCPUs (Intel Xeon).", "Together these used 2.5 vCPU-hours."]}}